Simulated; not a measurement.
{"formula": "MnGe2Br6", "space_group": "C2/m", "property": "band gap", "method": {"name": "HSE06, without phonons or spin–orbit coupling", "program": "dft", "known_error": "We have no test on such magnets, and in our tests on 44 magnetic insulators of 3d metals HSE06 missed the measured gap by 0.7 eV on average."}, "notes": ["Whether the gap is direct is judged in the zone of the magnetic cell, which is twice as large as the crystal's primitive cell and folds its bands.", "Excitations within a partly filled d shell can absorb light far below this gap.", "The remaining notes are on the crystal's structure and ground state.", "r²SCAN+U+rVV10 can choose the wrong magnetic order, or give one to a crystal that really has none."], "caution": "The crystal's structure or ground state is in some doubt; see the notes after the results.", "values": {"band_gap_eV": 3.19, "gap_type": "indirect", "least_direct_gap_eV": 3.33, "sizes_of_the_largest_moments_within_atomic_spheres_μB": {"Mn": 4.56}}, "structure": {"cell": {"a": 14.374, "b": 3.943, "c": 9.301, "beta": 103.81}, "sites": [["Mn", "2a", 0, 0, 0], ["Ge", "4i", 0.3335, 0, 0.6691], ["Br", "4i", 0.0229, 0, 0.2948], ["Br", "4i", 0.3063, 0, 0.3532], ["Br", "4i", 0.3663, 0, 0.9737]], "relaxed_in": "r²SCAN+U+rVV10 (U = 1.7 eV on Mn)", "starting_structure": "a calculated one from the Alexandria database"}, "ground_state": {"method": "r²SCAN+U+rVV10", "program": "dft", "energy_above_hull_meV_per_atom": 12, "band_gap_eV": 2.69, "magnetic_order": "antiferromagnetic", "kind_of_order_is_decided_in_this_method": false}, "notes_on_the_results": {"notes": ["The remaining notes are on the crystal's structure and ground state.", "The magnetic order is undecided, since the lowest states are too close to rank with confidence."]}, "run_times": {"this_property": ["HSE06 single point with band energies (18 atoms, 24 k-points, bands at 5 k-points, spin-polarised): 55 s on 32 vCPUs (Intel Xeon)."]}}